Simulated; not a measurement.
{"formula": "Na4MgNp3N8", "space_group": "R-3m", "property": "electric field gradients and quadrupole couplings", "method": {"name": "r²SCAN", "program": "dft", "known_error": "In our tests on 74 crystals, none a known magnet or with a U, 83 quadrupole couplings lay typically 10% from the measured ones, but small ones can be far off, and in four salts with nearly degenerate d orbitals Fe's Mössbauer splittings were mostly 1.6 to 3 times too large."}, "notes": ["The gradients are for atoms at rest. Vzz is the tensor's principal value of largest size. A coupling is the size of eQVzz/h, for the isotope's tabulated quadrupole moment Q (Stone, IAEA, INDC(NDS)-0833, 2021). A site's number counts its element's sites in the structure's order.", "Spin–orbit coupling is left out, which can move the gradients at and beside Np. In our tests it moved some heavy elements' by next to nothing, and Bi's in Bi₂Se₃ by over half.", "The remaining notes are on the crystal's structure and ground state.", "A partly filled 5f shell has several states in r²SCAN, and a calculation can end in one that is up to 0.1 eV per atom above the lowest, with another gap and another ranking of the magnetic orders.", "The ground state's moments on neptunium are the spins alone, without the orbital moments that spin–orbit coupling brings. The real moments on neptunium, and their order, may be quite different, or they may vanish.", "r²SCAN puts the filled 5f levels of neptunium too high and the empty ones too low, so the real gap may be much wider than r²SCAN's.", "With spin–orbit coupling a gap in r²SCAN is usually too narrow, so it needn't be nearer the real one than the gap without.", "r²SCAN can choose the wrong magnetic order, or give one to a crystal that really has none."], "caution": "The crystal's structure or ground state is in some doubt; see the notes after the results.", "values": {"sites": {"Na1": {"Vzz_1e21_V_per_m2": -1.07, "asymmetry": 0.0, "Vzz_axis": "along c", "isotope": "23Na", "quadrupole_coupling_size_MHz": 2.69, "highest_NQR_line_MHz": 1.35}, "Na2": {"Vzz_1e21_V_per_m2": -0.75, "asymmetry": 0.21, "Vzz_axis": "at 34° to its shortest bond (to N)", "isotope": "23Na", "quadrupole_coupling_size_MHz": 1.88, "highest_NQR_line_MHz": 0.945}, "Mg": {"Vzz_1e21_V_per_m2": 1.12, "asymmetry": 0.0, "isotope": "25Mg", "quadrupole_coupling_size_MHz": 5.38, "highest_NQR_line_MHz": 1.61}, "Np": {"Vzz_1e21_V_per_m2": null}, "N1": {"Vzz_1e21_V_per_m2": 0.95, "asymmetry": 0.03, "isotope": "14N", "quadrupole_coupling_size_MHz": 0.468, "highest_NQR_line_MHz": 0.354}, "N2": {"Vzz_1e21_V_per_m2": 1.16, "asymmetry": 0.37, "isotope": "14N", "quadrupole_coupling_size_MHz": 0.573, "highest_NQR_line_MHz": 0.483}}}, "structure": {"cell": {"a": 6.779, "c": 16.707}, "sites": [["Na", "3a", 0, 0, 0], ["Na", "9e", 0.5, 0, 0], ["Mg", "3b", 0, 0, 0.5], ["Np", "9d", 0.5, 0, 0.5], ["N", "6c", 0, 0, 0.2304], ["N", "18h", 0.1543, 0.8457, 0.1055]], "relaxed_in": "r²SCAN", "starting_structure": "a calculated one from the Alexandria database"}, "ground_state": {"method": "r²SCAN", "program": "dft", "energy_above_hull_meV_per_atom": 24, "magnetic_order": "ferrimagnetic", "kind_of_order_is_decided_in_this_method": false}, "notes_on_the_results": {"notes": ["In 10²¹ V/m², Vzz comes out as +76.5 (asymmetry 0.78) at Np. That isn't given as a value, since the f shell may be partly filled, and this calculation can't be relied on for which of its orbitals are filled.", "The gradients are those of the magnetic state, whose order, uneven filling of the orbitals or slight distortion can give a site a gradient or an asymmetry that the structure's symmetry forbids. Where it makes a site's atoms differ, the largest is given. Vzz runs from +1.08 to +1.16 at N2. An NQR line leaves out the hyperfine field of that order, which would split it.", "The remaining notes are on the crystal's structure and ground state.", "The magnetic order is undecided, since the lowest states are too close to rank with confidence."]}, "run_times": {"this_property": ["r²SCAN single point with electric field gradients (16 atoms, 6×6×6 k-mesh, spin-polarised): 69 s on 16 vCPUs (Intel Xeon)."]}}